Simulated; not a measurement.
{"formula": "Eu2ZnSi2O7", "space_group": "P-42_1m", "property": "plasma frequency and Fermi velocity", "method": {"name": "r²SCAN", "program": "The DFT code and BoltzTraP2 26.3.1", "known_error": "In our tests on 28 metals, its plasma frequencies missed the measured ones by 13% in the median and were mostly too high, most of all in the magnets Fe and FeSn, at 1.7 and 2.6 times the measured."}, "notes": ["BoltzTraP2 interpolated the bands from 175 irreducible k-points. The sums over the Fermi surface are at 300 K, without spin–orbit coupling. The plasma frequency is Drude's, unscreened. All electrons are taken to have one mean free path λ, which isn't calculated. Correlations that make electrons heavier are left out.", "r²SCAN puts europium's filled 4f states too high, so the real crystal may be a semiconductor, with no Fermi surface.", "These are the figures of the magnetic order that is given, and can change much with that order.", "The remaining notes are on the crystal's structure and ground state.", "r²SCAN can make the volume of a compound of divalent Eu 5% too small.", "r²SCAN can choose the wrong magnetic order in a metal."], "caution": "Some of these results are doubtful; see the notes after them.", "structure": {"cell": {"a": 7.986, "c": 5.159}, "sites": [["Eu", "4e", 0.1645, 0.6645, 0.4922], ["Zn", "2a", 0, 0, 0], ["Si", "4e", 0.3607, 0.8607, 0.0526], ["O", "2c", 0, 0.5, 0.8422], ["O", "4e", 0.3591, 0.8591, 0.7421], ["O", "8f", 0.0801, 0.19, 0.8]], "relaxed_in": "r²SCAN", "starting_structure": "a guess, made by putting other elements into another crystal's structure, and relaxing or resizing it with learned potentials"}, "values": {"plasma_frequency_eV": 0.35, "rms_fermi_velocity_1e5_m_per_s": 1.38, "resistivity_times_mean_free_path_1e-16_ohm_m2": null, "lowest_plasma_frequency_eV": 0.33, "highest_plasma_frequency_eV": 0.36, "resistivity_times_mean_free_path_along_best_axis_1e-16_ohm_m2": null, "resistivity_times_mean_free_path_along_worst_axis_1e-16_ohm_m2": null, "spin_polarisation_of_current_percent": 99}, "ground_state": {"method": "r²SCAN", "program": "dft", "energy_above_hull_meV_per_atom": 0, "magnetic_order": "ferromagnetic", "kind_of_order_is_decided_in_this_method": false}, "notes_on_the_results": {"notes": ["The plasma frequency is 0.36 eV in the ab plane and 0.33 along c, with a root mean square of 0.35.", "The resistivity times λ is 1100 × 10⁻¹⁶ Ω m² in the ab plane and 1300 along c, with a harmonic mean of 1200. A product of over 999 isn't given as a value, since it is only rough, and the k-mesh's noise can make it far too low.", "The mean plasma frequency is 0.35 eV for the majority spin and 0.02 eV for the minority spin, which add in squares. In these sums the two spins have 0.03 and 0.00 states per eV and atom. With one relaxation time, the current's spin polarisation is 99%, in favour of the majority spin.", "In this method it has few carriers, whose number rests on a slight overlap of the bands, so these figures are only rough.", "The remaining notes are on the crystal's structure and ground state.", "Learned potentials relaxed some other structures of this formula and put them higher, and DFT didn't calculate them, so one may still be lower.", "Going by its formulas, the lowest mixture of competing phases holds more trivalent Eu than the crystal does. r²SCAN binds that ion too weakly, and so puts the crystal too low against that mixture.", "The magnetic order is undecided, since the lowest states are too close to rank with confidence.", "r²SCAN puts europium's filled 4f states too high, which often closes a gap, and then makes its magnetic order unreliable. In that functional the crystal's electrons nearly fill whole bands, so the real one may well be a semiconductor."]}, "run_times": {"this_property": ["r²SCAN single point with band energies, 5 runs (24 atoms, 300 k-points, spin-polarised): from 44 s (bands at 36 k-points) to 5.3 min (bands at 320 k-points) on 16 vCPUs, summing to 12 min.", "BoltzTraP2, band interpolation and Boltzmann transport, 3 runs (24 atoms, 30 bands): from 6 s (80 irreducible k-points) to 7 s (36 irreducible k-points) on 4 vCPUs (AMD EPYC), summing to 19 s.", "Together these used 3.2 vCPU-hours."]}}